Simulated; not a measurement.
{"formula": "Sc6ReO12", "space_group": "R-3", "property": "refractive index and optical absorption", "method": {"name": "r²SCAN by independent particles, moved to HSE06's gap, without excitons, local fields, phonons or spin–orbit coupling", "program": "dft", "known_error": "We have no test on magnets, and in our tests on 54 other crystals with direct gaps over 1.2 eV, it missed the refractive index measured below the gap by 3% on average."}, "notes": ["Spin–orbit coupling, which is left out, may change the gap and this spectrum.", "The onsets share the error of HSE06's gap. In our one test on a magnet of a 4d or 5d metal HSE06's gap was about 2 eV wider than the measured one, and in 44 magnetic insulators of 3d metals it missed by 0.7 eV on average.", "The remaining notes are on the crystal's structure and ground state.", "The magnetic orders were compared without spin–orbit coupling, which is strong on Re, and can change which is lowest.", "r²SCAN can choose the wrong magnetic order, or give one to a crystal that really has none."], "caution": "Some of these results are doubtful; see the notes after them.", "structure": {"cell": {"a": 9.25, "c": 8.698}, "sites": [["Sc", "18f", 0.0329, 0.2489, 0.6401], ["Re", "3a", 0, 0, 0], ["O", "18f", 0.0243, 0.1858, 0.8818], ["O", "18f", 0.0245, 0.217, 0.3945]], "relaxed_in": "r²SCAN", "starting_structure": "a calculated one from the Materials Project"}, "values": {"refractive_index_at_long_wavelengths": 2.18, "electronic_permittivity": 4.77, "refractive_index_at_589_nm": 2.26, "refractive_index_at_589_nm_by_polarisation": {"across c": 2.26, "along c": 2.24}, "birefringence_at_long_wavelengths": 0.036, "birefringence_at_589_nm": 0.023, "abbe_number": null, "onset_of_direct_absorption_at_1_per_μm_eV": 1.79, "onset_above_band_gap_eV": 0.04, "onset_of_direct_absorption_at_10_per_μm_eV": 4.06, "direct_absorption_at_589_nm_per_μm": 0.016, "efficiency_of_an_ideal_solar_cell_0.5_μm_thick_by_direct_absorption_percent": 7.1}, "ground_state": {"method": "r²SCAN", "program": "dft", "energy_above_hull_meV_per_atom": 14, "magnetic_order": "antiferromagnetic", "kind_of_order_is_decided_in_this_method": false}, "notes_on_the_results": {"notes": ["Every transition is moved up by 1.18 eV, which makes the least direct gap 1.78 eV, as in HSE06. The band gap in HSE06 is 1.75 eV, and without phonons nothing is absorbed between the two.", "The transition across r²SCAN's least direct gap is forbidden or nearly so: its Kane energy 2|p|²/m is under 0.01 eV. No transition at that point up to 3.0 eV higher has a mean Kane energy of 1 eV.", "Up to 9 eV, the mean ε₂, smoothed, has peaks of 4.4 at 4.9 eV and 6.1 at 8.0 eV.", "Light of 589 nm lies above the direct gap, so the index there is the real part of a complex one, which we haven't tested and which can change fast with the wavelength. The mean index rises by 0.0908 from 656 to 486 nm, for an Abbe number of 13.9, which doesn't count, since the crystal absorbs at or near those wavelengths.", "Sunlight (AM1.5G) offers 20.9 mA/cm² above the band gap of 1.75 eV, of which a film 500 nm thick on a mirror, with no reflection at its front, absorbs 5.4. With only the radiative loss of a perfect absorber with that gap, a film's efficiency would be 7.1%. That is as uncertain as the absorption near the edge.", "The shift exceeds the gap that it corrects, so the strength of the absorption near the edge is uncertain. Where that absorption is strong, the index is uncertain too, even at long wavelengths. In a magnet one shift for all transitions is crude, and those within an ion's own shell, which colour many such crystals, are missing. If p, d or f levels of Re form a band edge, spin–orbit coupling mixes them, which can brighten a weak or forbidden transition, though not one that parity forbids.", "HSE06 can hold up moments and open a false gap in a compound of a 4d or 5d metal that is really a metal, as many ruthenates and molybdates are.", "The remaining notes are on the crystal's structure and ground state.", "The magnetic order is undecided, since the lowest states are too close to rank with confidence.", "The gap depends on the order: in r²SCAN and on the same k-points, another state, with a net moment of 1.0 μB per formula unit, has a gap that is 0.15 eV narrower.", "Without a U, the gap in r²SCAN of a compound with moments on an open d shell can be several times too narrow."]}, "run_times": {"this_property": ["HSE06 single point with band energies (38 atoms, 3×3×3 k-mesh, bands at 3 k-points, spin-polarised): 63 s on 32 vCPUs (AMD EPYC).", "r²SCAN single point with independent-particle optics, 2 runs (38 atoms, 80 k-points, spin-polarised): 31 s (1 k-point for the optics, 117 empty bands) and 30 min (170 empty bands) on 16 vCPUs (AMD EPYC).", "Together these used 8.6 vCPU-hours."]}}